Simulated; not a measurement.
{"formula": "CaAgScS3", "space_group": "P2_1/m", "property": "band gap", "method": {"name": "HSE06, without phonons or spin–orbit coupling, but for the values that name the coupling", "program": "dft", "known_error": "In our tests on 80 compounds of Cu or Ag, HSE06 missed the measured gap by 0.35 eV on average, and was usually too narrow."}, "notes": ["HSE06's band edges were sought on its k-mesh, at points where the ground state's bands lie at or near their edges, and where its own levels pointed to a narrower gap. So a place that symmetry doesn't fix is usually taken from those bands, and is only rough.", "Coordinates of k are in the reciprocal axes of the conventional cell."], "values": {"band_gap_eV": 1.55, "gap_type": "indirect", "valence_top_at": "Γ", "conduction_bottom_at": "zone-boundary point k = (0, 0, 0.5)", "least_direct_gap_eV": 1.67, "least_direct_gap_at": "near k = (0.01, 0, 0.25)", "band_gap_with_spin_orbit_eV": 1.54}, "structure": {"cell": {"a": 7.275, "b": 3.821, "c": 9.247, "beta": 106.5}, "sites": [["Ag", "2e", 0.112, 0.25, 0.0909], ["Ca", "2e", 0.26, 0.25, 0.7899], ["Sc", "2e", 0.6886, 0.25, 0.6536], ["S", "2e", 0.0659, 0.25, 0.3445], ["S", "2e", 0.567, 0.25, 0.3654], ["S", "2e", 0.6905, 0.25, 0.9583]], "relaxed_in": "r²SCAN", "starting_structure": "a calculated one from the Open Quantum Materials Database"}, "ground_state": {"method": "r²SCAN", "program": "dft", "energy_above_hull_meV_per_atom": 80, "band_gap_eV": 0.93, "magnetic_order": "none"}, "notes_on_the_results": {"notes": ["The gap with spin–orbit coupling is HSE06's, less the 0.01 eV that the coupling takes from the gap in r²SCAN on this structure."]}, "run_times": {"this_property": ["HSE06 single point with band energies (12 atoms, 70 k-points, bands at 3 k-points): 23 s on 16 vCPUs (AMD EPYC).", "r²SCAN+SOC single point with band energies (12 atoms, 60 k-points, with a search for the band edges over many further k-points): 14 s on 16 vCPUs (AMD EPYC).", "Together these used 9.9 vCPU-minutes.", "Of these, the runs added for a study of the band edges with spin–orbit coupling (methods run: r²SCAN+SOC) used 3.7 vCPU-minutes.", "A calculation may also rest on runs that weren't added for it."]}}